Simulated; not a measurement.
{"formula": "BaPuTiO6", "space_group": "P-31c", "property": "relaxed structure and formation energy", "method": {"name": "r²SCAN+U (U = 1 eV on Pu and 1.4 eV on Ti)", "program": "dft", "known_error": "On 18 oxides and halides of Np and Pu in our tests, each left out of the fit of its elements' energies, it missed measured formation enthalpies by 0.04 eV per atom on average, but, partly against estimated enthalpies, it put some halides 0.05 to 0.27 too low."}, "notes": ["A learned potential took the relaxation's first steps, and DFT finished it. No distortion of lower symmetry was looked for, except any that an order of spins or orbitals brings, so the crystal may be unstable against one.", "The values with spin–orbit coupling rest on a further run, with no atom moved and the spins started along c. All the others leave it out.", "The hull is built from a list of measured and predicted phases of these elements, in the same method. Most of those were relaxed by a learned potential and then loosely by DFT, which in a few left the potential's cell as it was.", "The energies of the metals with a U, and of O₂, F₂ and Cl₂, each have a shift that is fitted to measured formation enthalpies.", "The density takes Pu's mass number as 244.", "The formation energy is relative to bcc Ba, Pu's fitted energy, Ti's fitted energy and O₂'s fitted energy.", "Our list of phases has no other structure of this formula, so none was compared.", "The moments on plutonium are the spins alone, without the orbital moment, which opposes the spin and is usually as large or larger. The real moments on plutonium, and their order, may be quite different, or they may vanish.", "Plutonium has no stable isotope, so this crystal is radioactive.", "The formation energy isn't corrected for spin–orbit coupling.", "In our tests on NpO₂ and PuO₂, the gap in r²SCAN+U was 0.9 to 1.4 eV too narrow (against the measured gaps in McCleskey et al., J. Appl. Phys. 113, 013515, 2013).", "With spin–orbit coupling a gap in r²SCAN+U is usually too narrow, so it needn't be nearer the real one than the gap without.", "r²SCAN+U can choose the wrong magnetic order, or give one to a crystal that really has none."], "caution": "Some of these results are doubtful; see the notes after them.", "values": {"formation_energy_eV_per_atom": -3.016, "energy_above_hull_meV_per_atom": 93, "band_gap_eV": 1.16, "gap_is_direct": true, "least_direct_gap_eV": 1.16, "density_g_per_cm3": 6.03, "volume_Å3_per_atom": 16.07, "magnetic_order": "ferromagnetic", "kind_of_order_is_decided_in_this_method": false, "net_moment_μB_per_formula_unit": 2.0, "band_gap_with_spin_orbit_eV": 0.88, "dimensions_of_bonding": 3, "is_polar": false, "nearest_neighbours_Å": {"Ti–O": 1.97, "Pu–O": 2.06, "Ba–O": 2.71}, "neighbours": {"Ba": "6 O at 2.71 Å [BaO₆ octahedron, angles 83 to 97°]", "Pu": "6 O at 2.06 Å [PuO₆ octahedron, angles 76 to 97°]", "Ti": "6 O at 1.97 Å [TiO₆ octahedron, angles 80 to 97°]", "O": "1 Ti at 1.97 Å, 1 Pu at 2.06 Å and 1 Ba at 2.71 Å"}, "shortest_distances_of_other_pairs_Å": {"Pu–Ti": 3.13}, "lowest_mixture_of_other_formulas": [{"formula": "BaPuO4", "space_group": "Pbcm", "share_of_atoms": 0.462, "formation_energy_eV_per_atom": -2.996, "structure_is_by_analogy": true}, {"formula": "Ba4Ti13O30", "space_group": "Cmce", "share_of_atoms": 0.402, "formation_energy_eV_per_atom": -3.374, "structure_is_from": "the Materials Project"}, {"formula": "PuO2", "space_group": "Fm-3m", "share_of_atoms": 0.103, "formation_energy_eV_per_atom": -3.613, "structure_is_from": "the Materials Project"}, {"formula": "O2", "share_of_atoms": 0.034}], "energy_above_that_mixture_meV_per_atom": 93}, "structure": {"cell": {"a": 5.424, "c": 11.354}, "sites": [["Ba", "2b", 0, 0, 0], ["Pu", "2c", "1/3", "2/3", 0.25], ["Ti", "2d", "2/3", "1/3", 0.25], ["O", "12i", 0.0117, 0.3892, 0.6529]], "relaxed_in": "r²SCAN+U (U = 1 eV on Pu and 1.4 eV on Ti)", "before_relaxation": {"source": "a calculated one from the Alexandria database", "space_group": "P-31c", "cell": {"a": 5.465, "c": 11.473}, "sites": [["Ba", "2b", 0, 0, 0], ["Pu", "2c", "1/3", "2/3", 0.25], ["Ti", "2d", "2/3", "1/3", 0.25], ["O", "12i", 0.0108, 0.3875, 0.654]]}}, "notes_on_the_results": {"notes": ["Through its 6 O, Ba shares corners with 6 Pu and 6 Ti. Through its 6 O, Pu shares edges with 3 Ti, and corners with 6 Ba. Through its 6 O, Ti shares edges with 3 Pu, and corners with 6 Ba.", "The magnetic order is undecided, since the lowest states are too close to rank with confidence.", "The gap depends on the order: in r²SCAN+U and on the same k-points, another state, with opposed spins and no net moment, has a gap that is 0.09 eV wider.", "Occupations of the f and d shells' natural orbitals, out of 1 for each spin, with U = 1 eV on Pu and 1.4 eV on Ti: Pu, majority 0.99, 0.98, 0.47 × 2, 0.37, 0.18 × 2 and minority 0.30, 0.24 × 2, 0.13 × 2, 0.09, 0.02; Ti, 0.30 × 2, 0.18 × 2, 0.15 in both spins. These 5f orbitals are found without spin–orbit coupling, which would mix them, so the real states are combinations of them.", "The electrons with a U may settle in several states, and this is the lowest that a search found in this cell.", "The band gap is direct, at Γ. Both edges of the gap belong to the majority spin."]}, "run_times": {"relaxation_and_ground_state": ["The learned potential PET-OMat, first guess at the structure, which DFT may not use (18 atoms): 9 s on 4 vCPUs (AMD EPYC).", "r²SCAN+U single point, 9 runs (18 atoms): from 9 s (48 k-points, light settings) to 60 s (48 k-points, spin-polarised, light settings) on 4 vCPUs, summing to 4.5 min.", "r²SCAN+U single point, 7 runs (spin-polarised): from 9 s (36 atoms, 25 k-points, light settings) to 59 s (36 atoms, 36 k-points, light settings) on 16 vCPUs, summing to 4.0 min.", "r²SCAN+U search for the lowest filling of the orbitals, 2 runs (18 atoms, 12 k-points, spin-polarised, light settings): 23 to 89 s each on 4 vCPUs.", "r²SCAN+U relaxation (18 atoms, 48 k-points, spin-polarised, 5 steps): 23 s on 16 vCPUs (AMD EPYC).", "r²SCAN+U single point with band energies, 2 runs (18 atoms, 196 k-points, spin-polarised): 37 s (bands at 37 k-points) and 48 s (bands at 3 k-points) on 16 vCPUs (Intel Xeon).", "r²SCAN+U single point with band energies (18 atoms, 32 k-points, bands at 10 k-points, spin-polarised): 28 s on 4 vCPUs (Intel Xeon).", "r²SCAN+U+SOC single point with band energies, 2 runs (18 atoms, 32 k-points): 90 s (with a search for the band edges over many further k-points) and 1.7 min (bands at 10 k-points) on 16 vCPUs.", "Together these used 2.9 vCPU-hours."]}}